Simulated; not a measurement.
{"formula": "NaLi2PO4", "space_group": "Pnma", "property": "quasiparticle band gap", "method": {"name": "G₀W₀ from r²SCAN, without phonons or spin–orbit coupling", "program": "dft", "known_error": "In our tests on 11 crystals to which it gave over 7 eV, G₀W₀ from r²SCAN missed the measured band gap by 0.45 eV on average and by up to 0.9, and was too wide in all five oxides and too narrow in three of four fluorides."}, "notes": ["Excitons absorb light below this gap: by some tens of meV in a covalent semiconductor, by up to several tenths of an eV in an oxide, and by 1 to 4 eV where molecular ions or separate groups, such as NO₂⁻ or VO₄³⁻, hold them.", "The DFT code gives the quasiparticle levels, and our own scripts extrapolate them in plane waves and k-points and interpolate them onto a denser mesh of k-points.", "Coordinates of k are in the reciprocal axes of the conventional cell."], "caution": "Some of these results are doubtful; see the notes after them.", "values": {"band_gap_eV": 9.19, "gap_type": "direct, or nearly so", "valence_top_at": "Γ", "conduction_bottom_at": "Γ", "least_direct_gap_eV": 9.19, "numerical_error_eV": 0.11, "quasiparticle_weight_at_valence_top": 0.82, "quasiparticle_weight_at_conduction_bottom": 0.88, "gap_between_the_same_states_in_r²SCAN_eV": 6.13, "gap_between_the_same_states_with_bare_exchange_eV": 15.7}, "structure": {"cell": {"a": 9.944, "b": 6.867, "c": 4.899}, "sites": [["Na", "4c", 0.1122, 0.25, 0.2389], ["Li", "8d", 0.1558, 0.0004, 0.7092], ["P", "4c", 0.4027, 0.25, 0.7023], ["O", "4c", 0.0562, 0.25, 0.7428], ["O", "4c", 0.3804, 0.25, 0.3888], ["O", "8d", 0.1618, 0.5657, 0.3251]], "relaxed_in": "r²SCAN", "starting_structure": "a measured one from the Crystallography Open Database"}, "ground_state": {"method": "r²SCAN", "program": "dft", "energy_above_hull_meV_per_atom": 0, "band_gap_eV": 6.13, "magnetic_order": "none"}, "notes_on_the_results": {"notes": ["Other k-points, in another valley or along a flat band, lie so near an edge in energy that whether the gap is direct is too close to tell. Taken at face value, the valence band is 0.01 eV lower at a point near k = (0, 0.25, 0.17) than at Γ.", "On 18 k-points, with the screening and the empty bands cut off at 100 eV, G₀W₀'s gap is an unconverged 8.50 eV. Extrapolating the mesh, from 12 and 18 points, changes that by −0.01 eV. Extrapolating the basis, by runs with harder PAW files and cutoffs of up to 260 eV on a coarser mesh, and by a remainder that is fitted to higher cutoffs in small cells, changes it by +0.69 eV. The numerical error is about ±0.11 eV, mostly from the basis.", "Leaving out phonons usually makes so wide a gap wider than the real one, but G₀W₀ itself can fall short here, and the two errors then partly cancel: against measured gaps with the phonons' narrowing removed, G₀W₀ from r²SCAN was 0.3 eV too narrow in MgO and 0.9 in LiF."]}, "run_times": {"this_property": ["G₀W₀@r²SCAN quasiparticle energies with their ground state, 3 runs (32 atoms): from 29 s (12 k-points, 848 bands, 100 eV screening cutoff) to 89 s (2 k-points, 3,272 bands, 260 eV screening cutoff) on 16 vCPUs (Intel Xeon), summing to 2.5 min.", "G₀W₀@r²SCAN quasiparticle energies with their ground state, 3 runs (32 atoms, 2 k-points): from 33 s (848 bands, 100 eV screening cutoff) to 97 s (1,698 bands, 165 eV screening cutoff) on 4 vCPUs (Intel Xeon), summing to 3.1 min.", "r²SCAN single point with band energies (32 atoms, 36 k-points, bands at 9 k-points): 19 s on 4 vCPUs (Intel Xeon).", "Together these used 54 vCPU-minutes."]}}